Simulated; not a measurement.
{"formula": "CuRh3O6", "space_group": "Cmmm", "property": "magnetic ground state among collinear orders", "method": {"name": "r²SCAN", "program": "dft", "known_error": "On oxides and halides that come out as metals without a U in our tests, it told rightly whether a magnet has a net moment or is an antiferromagnet in 25 of 44, and gave moments to 32 of 38 that have no magnetic order. Its competing phases and elements may have used any of our builds. Put on one zero, their energies agreed within 0.13 meV per atom in nine of ten, but about one magnetic run in fifty ended in another state."}, "notes": ["The moments are spins alone, and a site's is that within a sphere whose radius is about 0.4 of its atom's shortest bond.", "A label such as Rh1 counts that element's sites, in the structure's order.", "r²SCAN binds monovalent Cu in oxides too weakly against divalent Cu and the metal, by about 0.1 eV for each Cu atom in our test against measurement. So it makes Cu₂O unstable against CuO and Cu, though the real one is stable.", "Without a U, r²SCAN can turn an insulating oxide or halide with moments into a metal.", "r²SCAN can give a metal moments that are too large, or that the real one lacks, and can choose the wrong order."], "caution": "Some of these results are doubtful; see the notes after them.", "structure": {"cell": {"a": 7.225, "b": 9.923, "c": 3.031}, "sites": [["Cu", "2a", 0, 0, 0], ["Rh", "2b", 0.5, 0, 0], ["Rh", "4f", 0.25, 0.25, 0.5], ["O", "4j", 0, 0.1394, 0.5], ["O", "8p", 0.1828, 0.3635, 0]], "relaxed_in": "r²SCAN", "starting_structure": "a calculated one from the Open Quantum Materials Database"}, "values": {"magnetic_order": "antiferromagnetic", "kind_of_order_is_decided_in_this_method": false, "net_moment_μB_per_formula_unit": 0.0, "site_moments_μB": {"Cu": [0.6, -0.6], "Rh1": [0.04, -0.04], "O2": [0.04, -0.04]}, "list_of_orders": [{"order": "the ground state's order (spins opposed in all of the Cu–Cu pairs at 3.03 Å and all at 6.14 Å)", "energy_meV_per_magnetic_atom": -8.0}, {"order": "spins opposed in half of the Cu–Cu pairs at 3.03 Å and all at 6.14 Å", "energy_meV_per_magnetic_atom": -6.7}, {"order": "parallel spins", "energy_meV_per_magnetic_atom": -2.0}, {"order": "spins opposed in none of the Cu–Cu pairs at 3.03 Å and half at 6.14 Å", "energy_meV_per_magnetic_atom": 0.4}]}, "ground_state": {"method": "r²SCAN", "program": "dft", "energy_above_hull_meV_per_atom": 69}, "notes_on_the_results": {"notes": ["By their coarse meshes of k-points, the list's energies can be several meV off.", "The magnetic order is undecided, since the lowest states are too close to rank with confidence. One of them has a net moment of 0.4 μB per formula unit, and the values are for another. Spins are opposed in all of the Cu–Cu pairs at 3.03 Å.", "This is the lowest state found from 13 collinear starts. The list's distances and energies, per Cu, are from rougher runs with fewer k-points, on the structure relaxed from parallel spins. With the two compared states relaxed and with the full k-points, this state lies 6.4 meV per Cu below parallel spins. The list leaves out further states, from +6.3 up."]}}